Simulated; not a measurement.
{"formula": "Ba2Zn3", "space_group": "Cmce", "property": "orbital make-up of the electronic states", "method": {"name": "r²SCAN, with Löwdin's projections of the states", "program": "our DFT code", "known_error": "In our tests on 61 crystals, our DFT code and VASP agreed within 0.05 eV on a centre and 1 point on a share nine times in ten, but another choice of orbitals often changes a share by 10 to 60% of itself, and typically moves a centre by 0.1 eV, or by 0.3 for an early metal's d and 0.7 for a metal's p."}, "notes": ["Our DFT code projects the states on free atoms' orbitals, made orthogonal by Löwdin's method, and our own script averages over energy, so counts and shares are approximate.", "A shell's centre is the mean energy of the middle 80% of its filled states, over all its element's atoms, and its marks are the means around their 10% and 90% points. Its count includes its share of the bonds, so a formally empty shell has one too.", "In our tests against measurement (in arXiv:1505.05245 and arXiv:2007.11150), r²SCAN put the d states of Zn and Cd 1.6 to 3.2 eV too high.", "Energies are from the Fermi level, and states are counted down to −17 eV. A shell may have gaps between its marks, so its centre is a mean and needn't be a level. Weight in a distant band can pull a mark far out, and the centre too.", "Densities of states are of both spins, and are converged to about 5%, except beside narrow peaks and in dips. Those at the Fermi level are averaged over about 0.1 eV, so beside a steep edge they take in its tail.", "The empty d shell of Ba is projected on for the shares, and not for the counts.", "The d shell of Ba is wide enough to take in part of the neighbours' states, so its weight at the Fermi level can be too high.", "These states are calculated without spin–orbit coupling, which would split Ba 5p."], "caution": "Some of these results are doubtful; see the notes after them.", "structure": {"cell": {"a": 5.376, "b": 11.822, "c": 8.862}, "sites": [["Ba", "8f", 0, 0.1662, 0.4004], ["Zn", "4a", 0, 0, 0], ["Zn", "8e", 0.25, 0.4188, 0.25]], "relaxed_in": "r²SCAN", "starting_structure": "a calculated one from the Alexandria database"}, "values": {"filled_shells": {"Ba 5p": {"electrons_per_atom": 6.0, "centre_eV": -14.2, "lower_mark_eV": -14.7, "upper_mark_eV": -13.8}, "Zn 3d": {"electrons_per_atom": 10.0, "centre_eV": -7.26, "lower_mark_eV": -7.6, "upper_mark_eV": -7.0}}, "states_at_the_fermi_level_per_eV_per_atom": 0.75, "mean_states_per_eV_per_atom_in_ranges_from_the_fermi_level": {"−1.5 to 0 eV": 0.53, "−0.3 to 0 eV": 0.76, "0 to 0.3 eV": 0.73, "0 to 1.5 eV": 0.72}, "shares_at_the_fermi_level_percent": {"Ba 5d": 57, "Zn 3d": 1, "the rest": 42}, "states_at_the_fermi_level_per_eV_per_atom_of_its_element": {"Ba 5d": 1.07, "Zn 3d": 0.007}}, "ground_state": {"method": "r²SCAN", "program": "our DFT code", "energy_above_hull_meV_per_atom": 62, "magnetic_order": "none"}, "notes_on_the_results": {"notes": ["Within 1.5 eV of the Fermi level the density of states, per eV and atom and averaged over about 0.1 eV, is highest (0.81) at +1.10 eV. Within 1.5 eV of the Fermi level it is lowest (0.17) at −1.35 eV.", "The rest of the states lies in shells that aren't named, such as most elements' outer s, or in no orbital, as between the atoms. At the Fermi level it is so large that the named shells are a poor description. Most metals' empty p shells aren't projected on, so their neighbours' counts and shares take in part of that weight.", "The remaining notes are on the crystal's structure and ground state.", "The crystal lies 62 meV per atom above another structure of this formula, one from Alexandria in space group Immm."]}, "run_times": {"this_property": ["Our DFT code, r²SCAN single point with density of states, 2 runs (10 atoms, 196 k-points, 1,568-point k-mesh for the density of states): 58 to 73 s each on 16 vCPUs (Intel Xeon).", "Of these, the runs added for the analysis of the shells (methods run: r²SCAN) used 15 vCPU-minutes.", "Of these, the runs added for the analysis of the Fermi level (methods run: r²SCAN) used 19 vCPU-minutes.", "A calculation may also rest on runs that weren't added for it."]}}